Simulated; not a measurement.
{"series": "Capture at the (0/-1) level of defects on a site of O in crystalline InGaZnO₄, with Ga and Zn ordered in rows", "what_changes": "the atom that is put in", "about": "These values are gathered from the members' own records, and the series may have further members that aren't given here. A pair of members is compared in the methods that have both. The methods disagree on it if two put it in opposite orders, each by more than any stated margin, and it's otherwise too close to tell if one is within that margin. Signs are counted likewise. A percentage is null where the mean size is within the margin. Agreement between methods doesn't show that they're right.", "quantities": [{"quantity": "the level above the valence band, in eV", "methods_and_checks": ["DFT, in supercells of 120 to 224 sites, with the screened hybrid HSE06, r²SCAN with 1/ε∞ of exact exchange (DD-r²SCAN), the middle-range hybrid HISS and plain r²SCAN. Each has its own band edges and its own curves, along the line between the two charges' minima. A small v is a vacancy. HSE06's levels passed their lab check, missing 55 measured ones, mostly in Si, Ge and GaN, by 0.13 eV on average (10% of the gap), while HISS's and r²SCAN's failed it. HSE06's differences within a host missed by 0.14 eV, nearly their own mean size, its only three in oxides were about 0.4 eV too shallow, and no gate oxide or silicon nitride was checked."], "members": [{"member": "N_O", "note": "It lies on site 3 of O's 4 kinds (2 Ga and 2 Zn at a mean 2.03 Å in the crystal).", "HSE06": 2.14, "DD-r²SCAN": 2.86, "HISS": 2.8, "r²SCAN": 1.29}, {"member": "P_O", "note": "It lies on site 3 of O's 4 kinds (2 Ga and 2 Zn at a mean 2.03 Å in the crystal). 0 is never the stable charge. Its own record has further notes.", "HSE06": 2.53, "DD-r²SCAN": 3.12, "HISS": 3.11, "r²SCAN": 1.67}], "agreement": {"margin": 0.03, "all methods": {"on_each_member's_sign": {"agree": 2, "disagree": 0}, "on_each_pair's_order": {"agree": 1, "disagree": 0}}, "DD-r²SCAN against HSE06": {"on_each_member's_sign": {"agree": 2, "disagree": 0}, "on_each_pair's_order": {"agree": 1, "disagree": 0}, "mean_difference": 0.655, "mean_absolute_difference_as_percent_of_the_mean_size": 28.1, "mean_absolute_difference_in_changes_between_members_as_percent_of_their_mean_size": 33.3}, "HISS against HSE06": {"on_each_member's_sign": {"agree": 2, "disagree": 0}, "on_each_pair's_order": {"agree": 1, "disagree": 0}, "mean_difference": 0.62, "mean_absolute_difference_as_percent_of_the_mean_size": 26.6, "mean_absolute_difference_in_changes_between_members_as_percent_of_their_mean_size": 20.5}, "r²SCAN against HSE06": {"on_each_member's_sign": {"agree": 2, "disagree": 0}, "on_each_pair's_order": {"agree": 1, "disagree": 0}, "mean_difference": -0.855, "mean_absolute_difference_as_percent_of_the_mean_size": 36.6, "mean_absolute_difference_in_changes_between_members_as_percent_of_their_mean_size": 2.6}}}, {"quantity": "the mean of the two charges' relaxation energies, in eV", "methods_and_checks": ["DFT, in supercells of 120 to 224 sites, with the screened hybrid HSE06, r²SCAN with 1/ε∞ of exact exchange (DD-r²SCAN), the middle-range hybrid HISS and plain r²SCAN. Each has its own band edges and its own curves, along the line between the two charges' minima. A small v is a vacancy. These missed their lab check: 20 in HSE06, mostly in GaN, were too large by 0.17 eV on average (53% of their mean), as an offset and not a factor, though changes within a host were good to 28%."], "members": [{"member": "N_O", "note": "It lies on site 3 of O's 4 kinds (2 Ga and 2 Zn at a mean 2.03 Å in the crystal).", "HSE06": 1.11, "DD-r²SCAN": 1.22, "HISS": 1.3}, {"member": "P_O", "note": "It lies on site 3 of O's 4 kinds (2 Ga and 2 Zn at a mean 2.03 Å in the crystal). 0 is never the stable charge. Its own record has further notes.", "HSE06": 0.97, "DD-r²SCAN": 1.05, "HISS": 1.1, "r²SCAN": 0.82}]}, {"quantity": "the classical barrier to capturing an electron, in eV, where the level is in the gap and the curves give one under 2.5", "methods_and_checks": ["DFT, in supercells of 120 to 224 sites, with the screened hybrid HSE06, r²SCAN with 1/ε∞ of exact exchange (DD-r²SCAN), the middle-range hybrid HISS and plain r²SCAN. Each has its own band edges and its own curves, along the line between the two charges' minima. A small v is a vacancy. These missed their lab check: half of 16 in HSE06 were 0.12 to 2.3 eV where the measured activation energy is under 0.09, so a high one doesn't show that the real capture is slow."], "members": [{"member": "N_O", "note": "It lies on site 3 of O's 4 kinds (2 Ga and 2 Zn at a mean 2.03 Å in the crystal).", "HSE06": 0.02, "DD-r²SCAN": 0.0, "HISS": 0.0, "r²SCAN": 0.06}, {"member": "P_O", "note": "It lies on site 3 of O's 4 kinds (2 Ga and 2 Zn at a mean 2.03 Å in the crystal). 0 is never the stable charge. Its own record has further notes.", "HSE06": 0.06, "DD-r²SCAN": 0.0, "HISS": 0.0}]}, {"quantity": "the classical barrier to capturing a hole, in eV, where the level is in the gap and the curves give one under 2.5", "methods_and_checks": ["DFT, in supercells of 120 to 224 sites, with the screened hybrid HSE06, r²SCAN with 1/ε∞ of exact exchange (DD-r²SCAN), the middle-range hybrid HISS and plain r²SCAN. Each has its own band edges and its own curves, along the line between the two charges' minima. A small v is a vacancy. These missed their lab check: half of 16 in HSE06 were 0.12 to 2.3 eV where the measured activation energy is under 0.09, so a high one doesn't show that the real capture is slow."], "members": [{"member": "N_O", "note": "It lies on site 3 of O's 4 kinds (2 Ga and 2 Zn at a mean 2.03 Å in the crystal)."}, {"member": "P_O", "note": "It lies on site 3 of O's 4 kinds (2 Ga and 2 Zn at a mean 2.03 Å in the crystal). 0 is never the stable charge. Its own record has further notes."}]}]}